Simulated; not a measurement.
{"formula": "NaCuScCl5", "space_group": "C2/c", "property": "electric field gradients and quadrupole couplings", "method": {"name": "r²SCAN", "program": "dft", "known_error": "In our tests on 74 crystals, 83 quadrupole couplings of various elements lay typically 10% from the measured ones, and within 25% four times in five, though small ones can be far off."}, "notes": ["The gradients are for atoms at rest. Vzz is the tensor's principal value of largest size. A coupling is the size of eQVzz/h, for the isotope's tabulated quadrupole moment Q (Stone, IAEA, INDC(NDS)-0833, 2021). A site's number counts its element's sites in the structure's order.", "The remaining notes are on the crystal's structure and ground state.", "r²SCAN binds monovalent Cu in halides too weakly against divalent Cu and the metal, by 0.3 to 0.5 eV for each Cu atom in our tests against measurement. So it makes the real CuCl, CuBr and CuI unstable, and halides with less Cu too stable.", "r²SCAN puts Cu's and Ag's filled d levels too high, so such a compound's gap is typically 1 to 2 eV too narrow, and can close."], "caution": "Some of these results are doubtful; see the notes after them.", "structure": {"cell": {"a": 8.002, "b": 11.24, "c": 9.289, "beta": 112.68}, "sites": [["Na", "4e", 0, 0.3681, 0.25], ["Cu", "4e", 0, 0.6926, 0.25], ["Sc", "4a", 0, 0, 0], ["Cl", "4e", 0, 0.0909, 0.25], ["Cl", "8f", 0.1362, 0.1899, 0.627], ["Cl", "8f", 0.1855, 0.4307, 0.9443]], "relaxed_in": "r²SCAN", "starting_structure": "a calculated one from the Alexandria database"}, "values": {"sites": {"Na": {"Vzz_1e21_V_per_m2": 0.96, "asymmetry": 0.99, "isotope": "23Na", "quadrupole_coupling_size_MHz": 2.41, "highest_NQR_line_MHz": 1.39}, "Cu": {"Vzz_1e21_V_per_m2": 1.25, "asymmetry": 0.07, "Vzz_axis": "at 58° to its shortest bond (to Cl)", "isotope": "63Cu", "quadrupole_coupling_size_MHz": 6.67, "highest_NQR_line_MHz": 3.34}, "Sc": {"Vzz_1e21_V_per_m2": 1.96, "asymmetry": 0.48, "isotope": "45Sc", "quadrupole_coupling_size_MHz": 10.4, "highest_NQR_line_MHz": 2.18}, "Cl1": {"Vzz_1e21_V_per_m2": 7.73, "asymmetry": 0.73, "isotope": "35Cl", "quadrupole_coupling_size_MHz": 15.3, "highest_NQR_line_MHz": 8.29}, "Cl2": {"Vzz_1e21_V_per_m2": 6.61, "asymmetry": 0.64, "isotope": "35Cl", "quadrupole_coupling_size_MHz": 13.1, "highest_NQR_line_MHz": 6.97}, "Cl3": {"Vzz_1e21_V_per_m2": 7.32, "asymmetry": 0.32, "isotope": "35Cl", "quadrupole_coupling_size_MHz": 14.5, "highest_NQR_line_MHz": 7.35}}}, "ground_state": {"method": "r²SCAN", "program": "dft", "energy_above_hull_meV_per_atom": 35, "magnetic_order": "none"}, "notes_on_the_results": {"notes": ["By Löwdin's projections, Cu's d orbitals hold 9.86 electrons, and dxy + dx²−y² − (dxz + dyz)/2 − dz² is −0.01, with z along the axis of Vzz. These counts move charge from anions to cations, so they compare only between sites with like neighbours, and to about 0.03 electron. A positive imbalance makes Vzz more positive, but uneven p orbitals, which aren't counted, often outweigh it.", "Where the asymmetry is near 1, Vzz's sign and axis say little."]}, "run_times": {"this_property": ["r²SCAN single point with electric field gradients (16 atoms, 96 k-points): 16 s on 16 vCPUs (Intel Xeon).", "r²SCAN single point (16 atoms, 96 k-points): 18 s on 16 vCPUs (Intel Xeon).", "Together these used 9.1 vCPU-minutes."]}}